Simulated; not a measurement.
{"series": "Core levels of the products of the adsorption of SiHCl3 on monoclinic ZrO₂(-111)", "what_changes": "how the surface is ended", "about": "These values are gathered from the members' own records, and the series may have further members that aren't given here. A pair of members is compared in the methods that have both. The methods disagree on it if two put it in opposite orders, each by more than any stated margin, and it's otherwise too close to tell if one is within that margin. Signs are counted likewise. A percentage is null where the mean size is within the margin. Agreement between methods doesn't show that they're right.", "quantities": [{"quantity": "Si 2p3/2 binding energy from the clean face's vacuum level, in eV", "methods_and_checks": ["Plane-wave PAW DFT in VASP 6.6.1, as the difference of total energies with and without a core hole, corrected on a surface for the hole's periodic images. Each functional takes the same structure, which r²SCAN+rVV10 in our DFT code relaxed, mostly from a learned potential's proposal. Each element's binding energies are tied to one measured line, so the functionals' agreement on their size shows little, and it's their changes between members that test them. The runs have a frozen core, and on our test molecules r²SCAN's 2p shifts of Al, Si, P and S were on average 6 to 7% larger than all-electron PySCF's, by up to 0.6 eV, and some metals' were off by as large a share or more. A small shift whose initial- and final-state parts nearly cancel can be off by a larger one. A member with unlike atoms of an element gives the sort that its note names. Unless the quantity names an element, that atom can be of another element from one member to the next, as the one that binds comes first. Outside metals each face has its own zero, its vacuum level, so a change of binding energy between faces includes that of their potentials, and spectra wouldn't show it as it stands. Members can differ in their site and coverage, and their own records have the known errors."], "members": [{"member": "bare monoclinic ZrO₂(-111)", "note": "2p3/2 of Si in Cl2HSi, bonded to H and 2 Cl, and to O of the surface; its sort is unchecked against measurements", "r²SCAN": 108.19, "HSE06": 108.31, "PBEsol": 108.0}, {"member": "hydroxylated monoclinic ZrO₂(-111), with 4.5 bridging OH per nm²", "note": "2p3/2 of Si in Cl2HSi, bonded to H and 2 Cl, and to 2 O of the surface; its sort is unchecked against measurements", "r²SCAN": 107.05, "HSE06": 107.17, "PBEsol": 106.85}], "agreement": {"margin": 0.1, "all methods": {"on_each_member's_sign": {"agree": 2, "disagree": 0}, "on_each_pair's_order": {"agree": 1, "disagree": 0}}, "HSE06 against r²SCAN": {"on_each_member's_sign": {"agree": 2, "disagree": 0}, "on_each_pair's_order": {"agree": 1, "disagree": 0}, "mean_difference": 0.12, "mean_absolute_difference_as_percent_of_the_mean_size": 0.1, "mean_absolute_difference_in_changes_between_members_as_percent_of_their_mean_size": 0.0}, "PBEsol against r²SCAN": {"on_each_member's_sign": {"agree": 2, "disagree": 0}, "on_each_pair's_order": {"agree": 1, "disagree": 0}, "mean_difference": -0.195, "mean_absolute_difference_as_percent_of_the_mean_size": 0.2, "mean_absolute_difference_in_changes_between_members_as_percent_of_their_mean_size": 0.9}}}, {"quantity": "shift from free SiHCl3's Si bonded to H and 3 Cl, in eV", "methods_and_checks": ["Plane-wave PAW DFT in VASP 6.6.1, as the difference of total energies with and without a core hole, corrected on a surface for the hole's periodic images. Each functional takes the same structure, which r²SCAN+rVV10 in our DFT code relaxed, mostly from a learned potential's proposal. Each element's binding energies are tied to one measured line, so the functionals' agreement on their size shows little, and it's their changes between members that test them. The runs have a frozen core, and on our test molecules r²SCAN's 2p shifts of Al, Si, P and S were on average 6 to 7% larger than all-electron PySCF's, by up to 0.6 eV, and some metals' were off by as large a share or more. A small shift whose initial- and final-state parts nearly cancel can be off by a larger one. A member with unlike atoms of an element gives the sort that its note names. Unless the quantity names an element, that atom can be of another element from one member to the next, as the one that binds comes first. Outside metals each face has its own zero, its vacuum level, so a change of binding energy between faces includes that of their potentials, and spectra wouldn't show it as it stands. Members can differ in their site and coverage, and their own records have the known errors."], "members": [{"member": "bare monoclinic ZrO₂(-111)", "note": "2p3/2 of Si in Cl2HSi, bonded to H and 2 Cl, and to O of the surface; counted from free SiHCl3's Si bonded to H and 3 Cl; its sort is unchecked against measurements", "r²SCAN": -1.36, "HSE06": -1.3, "PBEsol": -1.39}, {"member": "hydroxylated monoclinic ZrO₂(-111), with 4.5 bridging OH per nm²", "note": "2p3/2 of Si in Cl2HSi, bonded to H and 2 Cl, and to 2 O of the surface; counted from free SiHCl3's Si bonded to H and 3 Cl; its sort is unchecked against measurements", "r²SCAN": -2.49, "HSE06": -2.44, "PBEsol": -2.53}], "agreement": {"margin": 0.1, "all methods": {"on_each_member's_sign": {"agree": 2, "disagree": 0}, "on_each_pair's_order": {"agree": 1, "disagree": 0}}, "HSE06 against r²SCAN": {"on_each_member's_sign": {"agree": 2, "disagree": 0}, "on_each_pair's_order": {"agree": 1, "disagree": 0}, "mean_difference": 0.055, "mean_absolute_difference_as_percent_of_the_mean_size": 2.9, "mean_absolute_difference_in_changes_between_members_as_percent_of_their_mean_size": 0.9}, "PBEsol against r²SCAN": {"on_each_member's_sign": {"agree": 2, "disagree": 0}, "on_each_pair's_order": {"agree": 1, "disagree": 0}, "mean_difference": -0.035, "mean_absolute_difference_as_percent_of_the_mean_size": 1.8, "mean_absolute_difference_in_changes_between_members_as_percent_of_their_mean_size": 0.9}}}, {"quantity": "Cl 2p3/2 binding energy from the clean face's vacuum level, in eV", "methods_and_checks": ["Plane-wave PAW DFT in VASP 6.6.1, as the difference of total energies with and without a core hole, corrected on a surface for the hole's periodic images. Each functional takes the same structure, which r²SCAN+rVV10 in our DFT code relaxed, mostly from a learned potential's proposal. Each element's binding energies are tied to one measured line, so the functionals' agreement on their size shows little, and it's their changes between members that test them. The runs have a frozen core, and on our test molecules r²SCAN's 2p shifts of Al, Si, P and S were on average 6 to 7% larger than all-electron PySCF's, by up to 0.6 eV, and some metals' were off by as large a share or more. A small shift whose initial- and final-state parts nearly cancel can be off by a larger one. A member with unlike atoms of an element gives the sort that its note names. Unless the quantity names an element, that atom can be of another element from one member to the next, as the one that binds comes first. Outside metals each face has its own zero, its vacuum level, so a change of binding energy between faces includes that of their potentials, and spectra wouldn't show it as it stands. Members can differ in their site and coverage, and their own records have the known errors."], "members": [{"member": "bare monoclinic ZrO₂(-111)", "note": "2p3/2 of Cl, bonded to 2 Zr of the surface; its sort is unchecked against measurements", "r²SCAN": 203.33, "HSE06": 203.35, "PBEsol": 203.4}, {"member": "hydroxylated monoclinic ZrO₂(-111), with 4.5 bridging OH per nm²", "note": "2p3/2 of Cl, bonded to Zr of the surface; its sort is unchecked against measurements", "r²SCAN": 203.09, "HSE06": 203.1, "PBEsol": 203.14}], "agreement": {"margin": 0.1, "all methods": {"on_each_member's_sign": {"agree": 2, "disagree": 0}, "on_each_pair's_order": {"agree": 1, "disagree": 0}}, "HSE06 against r²SCAN": {"on_each_member's_sign": {"agree": 2, "disagree": 0}, "on_each_pair's_order": {"agree": 1, "disagree": 0}, "mean_difference": 0.015, "mean_absolute_difference_as_percent_of_the_mean_size": 0.0, "mean_absolute_difference_in_changes_between_members_as_percent_of_their_mean_size": 4.2}, "PBEsol against r²SCAN": {"on_each_member's_sign": {"agree": 2, "disagree": 0}, "on_each_pair's_order": {"agree": 1, "disagree": 0}, "mean_difference": 0.06, "mean_absolute_difference_as_percent_of_the_mean_size": 0.0, "mean_absolute_difference_in_changes_between_members_as_percent_of_their_mean_size": 8.3}}}, {"quantity": "shift from free SiHCl3's Cl bonded to Si, in eV", "methods_and_checks": ["Plane-wave PAW DFT in VASP 6.6.1, as the difference of total energies with and without a core hole, corrected on a surface for the hole's periodic images. Each functional takes the same structure, which r²SCAN+rVV10 in our DFT code relaxed, mostly from a learned potential's proposal. Each element's binding energies are tied to one measured line, so the functionals' agreement on their size shows little, and it's their changes between members that test them. The runs have a frozen core, and on our test molecules r²SCAN's 2p shifts of Al, Si, P and S were on average 6 to 7% larger than all-electron PySCF's, by up to 0.6 eV, and some metals' were off by as large a share or more. A small shift whose initial- and final-state parts nearly cancel can be off by a larger one. A member with unlike atoms of an element gives the sort that its note names. Unless the quantity names an element, that atom can be of another element from one member to the next, as the one that binds comes first. Outside metals each face has its own zero, its vacuum level, so a change of binding energy between faces includes that of their potentials, and spectra wouldn't show it as it stands. Members can differ in their site and coverage, and their own records have the known errors."], "members": [{"member": "bare monoclinic ZrO₂(-111)", "note": "2p3/2 of Cl, bonded to 2 Zr of the surface; counted from free SiHCl3's Cl bonded to Si; its sort is unchecked against measurements", "r²SCAN": -3.28, "HSE06": -3.25, "PBEsol": -3.19}, {"member": "hydroxylated monoclinic ZrO₂(-111), with 4.5 bridging OH per nm²", "note": "2p3/2 of Cl, bonded to Zr of the surface; counted from free SiHCl3's Cl bonded to Si; its sort is unchecked against measurements", "r²SCAN": -3.51, "HSE06": -3.5, "PBEsol": -3.45}], "agreement": {"margin": 0.1, "all methods": {"on_each_member's_sign": {"agree": 2, "disagree": 0}, "on_each_pair's_order": {"agree": 1, "disagree": 0}}, "HSE06 against r²SCAN": {"on_each_member's_sign": {"agree": 2, "disagree": 0}, "on_each_pair's_order": {"agree": 1, "disagree": 0}, "mean_difference": 0.02, "mean_absolute_difference_as_percent_of_the_mean_size": 0.6, "mean_absolute_difference_in_changes_between_members_as_percent_of_their_mean_size": 8.7}, "PBEsol against r²SCAN": {"on_each_member's_sign": {"agree": 2, "disagree": 0}, "on_each_pair's_order": {"agree": 1, "disagree": 0}, "mean_difference": 0.075, "mean_absolute_difference_as_percent_of_the_mean_size": 2.2, "mean_absolute_difference_in_changes_between_members_as_percent_of_their_mean_size": 13.0}}}, {"quantity": "shift from the substrate's own line, of a surface atom that the species has changed, in eV", "methods_and_checks": ["Plane-wave PAW DFT in VASP 6.6.1, as the difference of total energies with and without a core hole, corrected on a surface for the hole's periodic images. Each functional takes the same structure, which r²SCAN+rVV10 in our DFT code relaxed, mostly from a learned potential's proposal. Each element's binding energies are tied to one measured line, so the functionals' agreement on their size shows little, and it's their changes between members that test them. The runs have a frozen core, and on our test molecules r²SCAN's 2p shifts of Al, Si, P and S were on average 6 to 7% larger than all-electron PySCF's, by up to 0.6 eV, and some metals' were off by as large a share or more. A small shift whose initial- and final-state parts nearly cancel can be off by a larger one. A member with unlike atoms of an element gives the sort that its note names. Unless the quantity names an element, that atom can be of another element from one member to the next, as the one that binds comes first. Outside metals each face has its own zero, its vacuum level, so a change of binding energy between faces includes that of their potentials, and spectra wouldn't show it as it stands. Members can differ in their site and coverage, and their own records have the known errors."], "members": [{"member": "bare monoclinic ZrO₂(-111)", "note": "3d5/2 of surface Zr bonded to 6 O, and to Cl of the species; its sort is unchecked against measurements", "r²SCAN": 0.09, "HSE06": 0.09, "PBEsol": 0.07}, {"member": "hydroxylated monoclinic ZrO₂(-111), with 4.5 bridging OH per nm²", "note": "3d5/2 of surface Zr bonded to 6 O, and to Cl of the species; its sort is unchecked against measurements", "r²SCAN": 0.16, "HSE06": 0.17, "PBEsol": 0.15}], "agreement": {"margin": 0.1, "all methods": {"on_each_member's_sign": {"agree": 1, "disagree": 0, "too_close_to_tell": 1}, "on_each_pair's_order": {"agree": 0, "disagree": 0, "too_close_to_tell": 1}}, "HSE06 against r²SCAN": {"on_each_member's_sign": {"agree": 1, "disagree": 0, "too_close_to_tell": 1}, "on_each_pair's_order": {"agree": 0, "disagree": 0, "too_close_to_tell": 1}, "mean_difference": 0.005, "mean_absolute_difference_as_percent_of_the_mean_size": 4.0, "mean_absolute_difference_in_changes_between_members_as_percent_of_their_mean_size": null}, "PBEsol against r²SCAN": {"on_each_member's_sign": {"agree": 1, "disagree": 0, "too_close_to_tell": 1}, "on_each_pair's_order": {"agree": 0, "disagree": 0, "too_close_to_tell": 1}, "mean_difference": -0.015, "mean_absolute_difference_as_percent_of_the_mean_size": 12.0, "mean_absolute_difference_in_changes_between_members_as_percent_of_their_mean_size": null}}}]}